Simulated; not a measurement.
{"material": "I4/mmm KrF₂(101) on Cmcm Ta₃N₅(023)", "family": "junctions of semiconductors and insulators", "design": {"substrate": "Ta3N5", "film": "KrF2", "fit": 1}, "method": "One abrupt interface between two stoichiometric slabs in vacuum, at 0 K, with the film strained to the substrate. Indices are on the axes of each space group's standard setting. Each crystal was relaxed beforehand in r²SCAN+rVV10 in VASP. The learned potential PET-MAD ranked its faces and endings, and with D3 chose the arrangement, and but for magnetic metals and some other magnets set the film's thinning and inner displacements and each slab's far face, which DFT holds as they are. r²SCAN+rVV10 in our DFT code (PAW, 480 eV, dipole correction) relaxed up to 6 Å on each side of the interface, and the same atoms of each slab alone, for up to three pairs of endings. The values are those of the pair with the highest work of separation less the cost of its two cuts, which is the potential's less what the bare slabs gain in DFT. Band edges are those of the unstrained bulk crystals in HSE06, plus any spin–orbit shift from r²SCAN in VASP, lined up by the atoms' potentials in each slab's middle, and followed to the interface along any field there.", "check_against_measurements": {"summary": "The valence offsets were compared with published measurements on 103 pairs, whatever face was measured, and the conduction offsets on 40, many of them derived from measured gaps. They were 0.91 and 0.93 eV off (root mean square). Half of the valence offsets were within 0.38 eV, but 19 missed by over 1 eV, and the worst by 3.9 eV. Sorted afterwards, those with a face that is said to be made neutral by a partly filled plane, or with a warning of a field, did no better than predicting no change, and those with a gap of over 6 eV were about 1.2 eV off. The work and the dipole are unchecked. About a fifth of the library was added after this comparison: most of its magnets, ordered alloys and semimetals, every crystal of over 24 atoms, and those with Pr, Nd or a noble gas.", "properties": {"valence offset": {"bar": "missed, with a mean error in a change of 0.92 eV, against a bar of 0.35 and 1.76 for predicting no change", "least_change_taken_as_resolved": "0.95 eV"}, "conduction offset": {"bar": "missed, with a mean error in a change of 0.70 eV, against a bar of 0.35 and 1.42 for predicting no change", "least_change_taken_as_resolved": "0.95 eV"}}}, "known_limit": "Our DFT code often warns that a k-mesh, which is shifted off Γ, lacks the crystal's symmetry. For 107 bulk crystals with that warning, the HSE06 gaps were within 0.1 eV of VASP's. Its effect on the slabs is untested.", "warnings": ["Nothing tests how far the two crystals would react in time, or whether this interface could be grown. Other faces, endings or oxygen contents can give very different values."], "caution": "Some of these results are doubtful; see the notes after them.", "substrate": {"formula": "Ta3N5", "space_group": "Cmcm", "lattice_lengths_A": [3.874, 10.24, 10.272], "face": "(023)", "cells_in_the_ending": 1, "outer_planes_before_relaxing": "N, N₂ at 0.6 Å, Ta₂N₂ at 0.9 Å, Ta₂ at 1.3 Å (the cut goes through a plane of N₂, and leaves it partly filled, with N)", "on_the_relaxed_bare_face": "each element's outermost atom lies at a depth of 0.0 Å for N and 0.9 Å for Ta", "hse06_gap_eV": 2.24, "r2scan_rvv10_gap_without_spin_orbit_coupling_eV": 1.58, "spin_orbit_coupling_included": true, "bare_ionisation_energy_eV": 6.72, "bare_electron_affinity_eV": 4.48}, "film": {"formula": "KrF2", "space_group": "I4/mmm", "lattice_lengths_A": [4.014, 4.014, 6.481], "face": "(101)", "cells_in_the_ending": 1, "outer_planes_before_relaxing": "F, Kr at 1.0 Å, F at 2.0 Å", "on_the_relaxed_bare_face": "each element's outermost atom lies at a depth of 0.0 Å for F and 1.1 Å for Kr", "note": "The lattice lengths are the unstrained crystal's, and the bare levels the strained film's.", "hse06_gap_eV": 4.64, "r2scan_rvv10_gap_without_spin_orbit_coupling_eV": 3.28, "spin_orbit_coupling_included": true, "bare_ionisation_energy_eV": 10.24, "bare_electron_affinity_eV": 5.6}, "fit": "5 cells of KrF₂(101) on 1 of Ta₃N₅(023), with [010] along [100], in 71.6 Å² and 218 atoms; the film is strained by −3.0% and −3.5% in the plane and +7.0% along its normal", "values": {"valence_offset_eV": -1.73, "conduction_offset_eV": 0.68, "work_of_separation_J_per_m2": 2.9, "shortest_distance_across_A": 1.87, "interface_dipole_eV": 1.8, "alignment": "straddling (type I), with the lower conduction edge in Ta₃N₅ and the higher valence edge in Ta₃N₅"}, "standard_errors": {}, "definitions": {"valence_offset_eV": "The film's valence edge less the substrate's.", "conduction_offset_eV": "The film's conduction edge less the substrate's.", "work_of_separation_J_per_m2": "The energy to part the interface into two relaxed slabs, with the film still strained.", "shortest_distance_across_A": "The shortest distance between an atom of the substrate and one of the film.", "interface_dipole_eV": "How far joining raises the film's levels against the substrate's, from where a common vacuum level puts them."}, "search": ["the learned potential PET-MAD, with D3's dispersion, relaxed 32 placings, and has a work of separation of 1.86 J/m² for this one", "Ta₃N₅ ends, before relaxing and in one cell of its face, in N, N₂ at 0.6 Å, Ta₂N₂ at 0.9 Å, Ta₂ at 1.3 Å (the cut goes through a plane of N₂, and leaves it partly filled, with N)", "KrF₂ ends, before relaxing and in one cell of its face, in F, Kr at 1.0 Å, F at 2.0 Å"], "other_endings": [], "bonding": "shortest distance across 1.87 Å (F–Ta, the film's atom first); contacts within 1.17 times their covalent radii and 0.7 Å of both atoms' shortest: F–Ta 5.6 per nm² at 1.87–1.89 Å", "structure": {"cell_A": [[3.874, 0.0, 0.0], [1.937, 18.479, 0.0], [0.0, 0.0, 60.48]], "symbols": "N N N N Ta N Ta Ta Ta Ta N Ta N N N N N N N N Ta N Ta Ta Ta Ta N Ta N N N N N N N N Ta N Ta Ta Ta Ta N Ta N N N N N N N N Ta N Ta Ta Ta Ta N Ta N N N N N N N N Ta N Ta Ta Ta Ta N Ta N N N N N N N N Ta N Ta Ta Ta Ta N Ta N N N N N N N N Ta N Ta Ta Ta Ta N Ta N N N N N N N N Ta N Ta Ta Ta Ta N Ta N N N N F Kr F F Kr F F Kr F F Kr F F Kr F F Kr F F Kr F F Kr F F Kr F F Kr F F Kr F F Kr F F Kr F F Kr F F Kr F F Kr F F Kr F F Kr F F Kr F F Kr F F Kr F F Kr F F Kr F F Kr F F Kr F F Kr F F Kr F F Kr F F Kr F F Kr F", "substrate_atoms": 128, "positions_from_the_learned_potential_A": [[1.94, 7.42, 7.45], [1.93, 10.81, 7.94], [3.87, 13.35, 7.94], [3.87, 4.98, 8.19], [3.87, 11.43, 8.34], [3.87, 17.24, 8.23], [1.93, 5.81, 8.44], [3.87, 15.05, 8.72], [1.94, 17.67, 8.85], [1.94, 8.79, 8.75], [1.93, 15.5, 9.05], [3.87, 3.26, 9.29], [3.87, 9.27, 9.19], [3.87, 1.18, 9.26], [1.94, 3.7, 9.59], [1.94, 6.91, 10.0], [3.87, 11.75, 10.27], [3.87, 14.88, 10.76], [1.94, 17.47, 10.82], [1.93, 9.4, 11.12], [1.94, 15.39, 11.17], [3.87, 3.14, 11.29], [3.87, 9.87, 11.21], [3.88, 0.86, 11.36], [1.94, 3.56, 11.72], [3.88, 12.82, 11.86], [1.94, 1.24, 11.83], [1.94, 7.46, 11.89], [1.94, 13.48, 12.01], [1.94, 5.39, 12.23], [3.87, 7.99, 12.33], [3.87, 11.14, 12.83], [1.94, 15.96, 13.11], [3.87, 0.64, 13.61], [1.94, 3.23, 13.72], [3.87, 13.62, 13.93], [1.94, 1.21, 13.98], [1.94, 7.35, 14.1], [1.94, 14.2, 14.14], [1.94, 5.1, 14.24], [3.87, 7.77, 14.54], [1.94, 17.16, 14.64], [3.87, 5.52, 14.69], [3.87, 11.67, 14.8], [3.87, 17.73, 14.85], [3.87, 9.65, 15.07], [1.94, 12.23, 15.18], [1.94, 15.4, 15.68], [1.94, 1.73, 15.95], [1.94, 4.9, 16.45], [3.87, 7.48, 16.56], [1.94, 17.88, 16.78], [3.87, 5.46, 16.83], [3.87, 11.61, 16.94], [3.87, 18.45, 16.99], [3.87, 9.36, 17.09], [1.94, 12.03, 17.39], [1.94, 2.93, 17.49], [1.94, 9.78, 17.53], [1.94, 15.92, 17.65], [3.87, 3.51, 17.7], [1.94, 13.9, 17.91], [3.87, 16.49, 18.02], [1.94, 1.17, 18.52], [3.87, 5.99, 18.8], [3.87, 9.15, 19.3], [1.94, 11.74, 19.41], [1.94, 3.66, 19.62], [1.94, 9.72, 19.68], [1.94, 15.87, 19.79], [3.87, 4.23, 19.84], [1.94, 13.62, 19.93], [3.87, 16.28, 20.23], [3.87, 7.19, 20.33], [3.87, 14.03, 20.38], [1.94, 1.7, 20.49], [1.94, 7.76, 20.55], [3.87, 18.16, 20.76], [3.87, 2.27, 20.87], [3.87, 5.43, 21.37], [1.94, 10.25, 21.65], [1.94, 13.41, 22.14], [3.87, 16.0, 22.26], [3.87, 7.91, 22.47], [3.87, 13.97, 22.52], [1.94, 1.64, 22.63], [1.94, 8.49, 22.68], [3.87, 17.87, 22.78], [3.87, 2.06, 23.08], [1.94, 11.45, 23.18], [1.94, 18.29, 23.23], [3.87, 5.96, 23.34], [3.87, 12.02, 23.39], [3.87, 3.94, 23.6], [1.94, 6.52, 23.72], [1.94, 9.69, 24.22], [3.87, 14.48, 24.43], [3.88, 17.69, 24.97], [3.88, 1.78, 25.05], [1.93, 12.15, 25.29], [1.94, 18.22, 25.48], [3.87, 5.91, 25.47], [3.88, 12.73, 25.55], [3.88, 3.61, 25.63], [1.94, 6.38, 25.99], [3.88, 15.72, 26.01], [1.94, 4.0, 26.0], [1.93, 10.2, 26.27], [1.94, 16.24, 26.15], [1.93, 8.2, 26.42], [3.87, 10.8, 26.57], [3.88, 13.94, 27.0], [3.87, 0.28, 27.31], [3.87, 3.48, 27.7], [1.94, 5.95, 27.97], [3.88, 16.43, 28.04], [1.94, 3.91, 27.99], [1.93, 10.16, 28.37], [1.95, 16.93, 28.41], [1.93, 7.88, 28.62], [3.87, 10.58, 28.91], [3.88, 1.38, 29.1], [3.86, 8.35, 28.64], [3.88, 14.34, 29.02], [1.93, 2.08, 28.88], [3.87, 12.45, 29.22], [1.95, 14.94, 29.16], [1.97, 18.12, 29.87], [4.32, 10.34, 53.03], [4.3, 8.83, 51.88], [2.36, 11.01, 50.73], [2.37, 8.9, 49.14], [4.3, 11.11, 47.95], [4.31, 9.64, 46.76], [2.37, 11.0, 45.41], [2.37, 9.49, 44.26], [4.31, 11.69, 43.11], [4.31, 9.35, 41.76], [2.37, 11.54, 40.61], [2.37, 10.04, 39.45], [4.31, 11.4, 38.11], [4.36, 9.89, 36.98], [4.44, 8.34, 35.85], [3.76, 9.87, 33.48], [2.61, 8.37, 33.42], [3.85, 10.13, 30.73], [2.38, 6.64, 53.03], [2.36, 5.13, 51.88], [4.3, 7.31, 50.73], [4.31, 5.21, 49.14], [2.37, 7.42, 47.95], [2.37, 5.94, 46.76], [4.31, 7.3, 45.41], [4.31, 5.79, 44.26], [2.37, 7.99, 43.11], [2.37, 5.65, 41.76], [4.31, 7.84, 40.61], [4.31, 6.34, 39.45], [2.37, 7.7, 38.11], [2.4, 6.21, 36.92], [2.45, 4.74, 35.73], [1.48, 6.85, 33.44], [3.87, 5.23, 31.11], [1.92, 7.58, 30.48], [4.32, 17.73, 53.03], [4.3, 16.22, 51.88], [2.36, 18.4, 50.73], [2.37, 16.3, 49.14], [2.37, 0.03, 47.95], [4.31, 17.03, 46.76], [2.37, 18.39, 45.41], [2.37, 16.88, 44.26], [2.37, 0.6, 43.11], [4.31, 16.74, 41.76], [0.43, 0.45, 40.61], [2.37, 17.43, 39.45], [2.37, 0.31, 38.11], [4.33, 17.31, 36.87], [4.4, 15.83, 35.67], [2.6, 17.14, 33.94], [3.22, 16.06, 32.6], [2.79, 0.32, 32.53], [0.44, 2.95, 53.03], [0.42, 1.44, 51.88], [2.36, 3.61, 50.73], [2.37, 1.51, 49.14], [0.43, 3.72, 47.95], [0.43, 2.24, 46.76], [2.37, 3.61, 45.41], [2.37, 2.1, 44.26], [4.31, 4.29, 43.11], [0.44, 1.96, 41.76], [2.37, 4.15, 40.61], [2.37, 2.65, 39.45], [0.44, 4.01, 38.11], [0.36, 2.53, 36.92], [0.27, 1.04, 35.72], [0.81, 3.28, 33.84], [1.82, 1.81, 33.18], [3.86, 2.35, 30.77], [2.38, 14.04, 53.03], [2.36, 12.52, 51.88], [4.3, 14.7, 50.73], [4.31, 12.6, 49.14], [2.37, 14.81, 47.95], [2.37, 13.33, 46.76], [4.31, 14.69, 45.41], [4.31, 13.19, 44.26], [2.37, 15.38, 43.11], [2.37, 13.05, 41.76], [4.31, 15.24, 40.61], [4.31, 13.73, 39.45], [2.37, 15.09, 38.11], [2.39, 13.62, 36.89], [2.44, 12.1, 35.75], [5.18, 14.52, 33.95], [1.82, 12.3, 32.62], [3.96, 14.89, 31.05]], "relaxed_positions_A": [[1.94, 7.42, 7.45], [1.93, 10.81, 7.94], [3.87, 13.35, 7.94], [3.87, 4.98, 8.19], [3.87, 11.43, 8.34], [3.87, 17.24, 8.23], [1.93, 5.81, 8.44], [3.87, 15.05, 8.72], [1.94, 17.67, 8.85], [1.94, 8.79, 8.75], [1.93, 15.5, 9.05], [3.87, 3.26, 9.29], [3.87, 9.27, 9.19], [3.87, 1.18, 9.26], [1.94, 3.7, 9.59], [1.94, 6.91, 10.0], [3.87, 11.75, 10.27], [3.87, 14.88, 10.76], [1.94, 17.47, 10.82], [1.93, 9.4, 11.12], [1.94, 15.39, 11.17], [3.87, 3.14, 11.29], [3.87, 9.87, 11.21], [3.88, 0.86, 11.36], [1.94, 3.56, 11.72], [3.88, 12.82, 11.86], [1.94, 1.24, 11.83], [1.94, 7.46, 11.89], [1.94, 13.48, 12.01], [1.94, 5.39, 12.23], [3.87, 7.99, 12.33], [3.87, 11.14, 12.83], [1.94, 15.96, 13.11], [3.87, 0.64, 13.61], [1.94, 3.23, 13.72], [3.87, 13.62, 13.93], [1.94, 1.21, 13.98], [1.94, 7.35, 14.1], [1.94, 14.2, 14.14], [1.94, 5.1, 14.24], [3.87, 7.77, 14.54], [1.94, 17.16, 14.64], [3.87, 5.52, 14.69], [3.87, 11.67, 14.8], [3.87, 17.73, 14.85], [3.87, 9.65, 15.07], [1.94, 12.23, 15.18], [1.94, 15.4, 15.68], [1.94, 1.73, 15.95], [1.94, 4.9, 16.45], [3.87, 7.48, 16.56], [1.94, 17.88, 16.78], [3.87, 5.46, 16.83], [3.87, 11.61, 16.94], [3.87, 18.45, 16.99], [3.87, 9.36, 17.09], [1.94, 12.03, 17.39], [1.94, 2.93, 17.49], [1.94, 9.78, 17.53], [1.94, 15.92, 17.65], [3.87, 3.51, 17.7], [1.94, 13.9, 17.91], [3.87, 16.49, 18.02], [1.94, 1.17, 18.52], [3.87, 5.99, 18.8], [3.87, 9.15, 19.3], [1.94, 11.74, 19.41], [1.94, 3.66, 19.62], [1.94, 9.72, 19.68], [1.94, 15.87, 19.79], [3.87, 4.23, 19.84], [1.94, 13.62, 19.93], [3.87, 16.28, 20.23], [3.87, 7.19, 20.33], [3.87, 14.03, 20.38], [1.94, 1.7, 20.49], [1.94, 7.76, 20.55], [3.87, 18.16, 20.76], [3.87, 2.27, 20.87], [3.87, 5.43, 21.37], [1.94, 10.25, 21.65], [1.94, 13.41, 22.14], [3.87, 16.0, 22.26], [3.87, 7.91, 22.47], [3.87, 13.97, 22.52], [1.94, 1.64, 22.63], [1.94, 8.49, 22.68], [3.87, 17.87, 22.78], [3.87, 2.06, 23.08], [1.94, 11.45, 23.18], [1.94, 18.29, 23.23], [3.87, 5.96, 23.34], [3.87, 12.02, 23.39], [3.87, 3.94, 23.6], [1.94, 6.52, 23.72], [1.94, 9.69, 24.22], [3.87, 14.54, 24.45], [3.87, 17.75, 24.97], [3.87, 1.74, 25.14], [1.93, 12.19, 25.29], [1.94, 18.25, 25.24], [3.87, 5.88, 25.48], [3.87, 12.7, 25.57], [3.87, 3.68, 25.6], [1.94, 6.45, 25.92], [3.87, 15.64, 26.01], [1.93, 3.98, 26.01], [1.93, 10.24, 26.25], [1.94, 16.34, 26.24], [1.93, 8.23, 26.4], [3.87, 10.82, 26.56], [3.88, 14.01, 27.02], [3.87, 0.65, 27.88], [3.87, 3.59, 27.8], [1.93, 6.03, 27.95], [3.87, 16.76, 28.1], [1.93, 4.15, 27.99], [1.93, 10.15, 28.35], [1.94, 16.54, 28.3], [1.93, 7.96, 28.63], [3.86, 10.45, 28.95], [3.87, 2.13, 29.38], [3.87, 8.35, 28.71], [3.88, 14.13, 29.23], [1.93, 2.66, 29.41], [3.88, 12.33, 29.33], [1.94, 14.81, 29.04], [1.93, 18.58, 28.99], [4.49, 10.26, 52.95], [4.47, 8.75, 51.8], [2.53, 10.92, 50.65], [2.54, 8.82, 49.05], [4.47, 11.03, 47.87], [4.48, 9.55, 46.67], [2.54, 10.91, 45.33], [2.54, 9.41, 44.18], [4.48, 11.6, 43.02], [4.48, 9.27, 41.68], [2.54, 11.46, 40.53], [2.54, 9.96, 39.37], [4.48, 11.32, 38.02], [4.5, 9.74, 36.97], [4.53, 8.15, 35.93], [3.79, 9.88, 33.77], [2.66, 8.38, 33.49], [3.83, 10.04, 30.78], [2.55, 6.56, 52.95], [2.53, 5.05, 51.8], [4.46, 7.23, 50.65], [4.47, 5.13, 49.05], [2.53, 7.33, 47.87], [2.54, 5.86, 46.67], [4.48, 7.22, 45.33], [4.47, 5.71, 44.18], [2.54, 7.91, 43.02], [2.54, 5.57, 41.68], [4.47, 7.76, 40.53], [4.48, 6.26, 39.37], [2.54, 7.62, 38.02], [2.55, 6.04, 36.95], [2.56, 4.48, 35.88], [1.54, 6.85, 33.28], [3.84, 5.08, 31.18], [1.93, 7.44, 30.45], [4.49, 17.65, 52.95], [4.47, 16.14, 51.8], [2.53, 18.31, 50.65], [2.54, 16.21, 49.05], [2.53, -0.06, 47.87], [4.48, 16.95, 46.67], [2.54, 18.31, 45.33], [2.54, 16.8, 44.18], [2.54, 0.52, 43.02], [4.48, 16.66, 41.68], [0.6, 0.37, 40.53], [2.54, 17.35, 39.37], [2.54, 0.23, 38.02], [4.5, 17.11, 37.02], [4.53, 15.51, 36.01], [1.61, 17.07, 33.67], [2.74, 15.52, 33.71], [1.65, -0.34, 31.66], [0.61, 2.86, 52.95], [0.59, 1.35, 51.8], [2.53, 3.53, 50.65], [2.54, 1.43, 49.05], [0.6, 3.64, 47.87], [0.6, 2.16, 46.67], [2.54, 3.52, 45.33], [2.54, 2.02, 44.18], [4.48, 4.21, 43.02], [0.61, 1.88, 41.68], [2.54, 4.07, 40.53], [2.54, 2.56, 39.37], [0.61, 3.92, 38.02], [0.57, 2.34, 36.96], [0.52, 0.73, 35.94], [2.33, 2.16, 34.46], [1.96, 0.87, 33.13], [3.86, 1.89, 31.25], [2.55, 13.95, 52.95], [2.53, 12.44, 51.8], [4.46, 14.62, 50.65], [4.47, 12.52, 49.05], [2.53, 14.73, 47.87], [2.54, 13.25, 46.67], [4.48, 14.61, 45.33], [4.47, 13.1, 44.18], [2.54, 15.3, 43.02], [2.54, 12.96, 41.68], [4.47, 15.15, 40.53], [4.48, 13.65, 39.37], [2.54, 15.01, 38.02], [2.55, 13.42, 36.96], [2.55, 11.86, 35.9], [3.88, 14.03, 33.86], [1.86, 12.11, 32.35], [3.89, 14.74, 31.02]], "largest_force_eV_per_A": 0.073}, "notes_on_the_results": {"warnings": ["Ta₃N₅'s bare levels, and so the dipole, are those of its partly filled plane, and may be far from a real surface's. So may the line-up, where the crystals hardly bond.", "The joined cell has rearranged, moving an atom of Kr in KrF₂ by 2.2 Å, and another search could end elsewhere.", "The crystals have begun to react or mix, and the values include that. These atoms have lost at least half of their shortest bonds to their own crystal, and are bonded to the other: 4 F of KrF₂ (from Kr to Ta).", "KrF₂ relaxed to a volume 8% under that of the measured structure from which it started."]}, "run_times": ["structure search with the learned potential PET-MAD and D3 (218 atoms): 712 s on 16 vCPUs (AMD EPYC).", "r²SCAN+rVV10 potentials and edges of a bulk crystal in our DFT code, 2 runs (3 to 16 atoms): 4 to 6 s each on 16 vCPUs (AMD EPYC).", "HSE06 band edges of a bulk crystal in our DFT code, 2 runs (3 to 16 atoms): 5 to 13 s each on 16 vCPUs (AMD EPYC).", "r²SCAN+rVV10 relaxation of a slab in our DFT code, 5 runs (90 to 218 atoms): 245 to 3,352 s each on 16 vCPUs (AMD EPYC, Intel Xeon).", "r²SCAN+rVV10 single point of a slab in our DFT code (218 atoms): 292 s on 60 vCPUs (Intel Xeon).", "r²SCAN+rVV10 single point of a slab in our DFT code, 2 runs (90 to 128 atoms): 60 to 85 s each on 16 vCPUs (AMD EPYC, Intel Xeon)."]}